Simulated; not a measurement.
{"guest": "Ag", "face": "NbSi₂(10-12)", "about": "Ag in place of Nb, from the face inwards. That bears on whether it gathers at the face of a growing film of NbSi2, or is buried in it. The face was cut from the crystal with a = 4.81, c = 6.61 Å, with Si outermost.", "method": "Plane-wave PAW DFT in VASP 6.6.1, with its usual datasets at 450 eV. rev-vdW-DF2 made the structures, from the proposals of the learned potential PET-MAD. RPBE, BEEF-vdW and r²SCAN+rVV10 are single points on those, with all lengths scaled to each one's own lattice. The face is an ideal one, in a small cell with no other defect, and energies are electronic unless they say otherwise. The slab is Nb24Si52, 10.2 Å thick with its lowest 24 atoms held, in a cell of 1.02 nm² by 23.9 Å. Its k-mesh is 2×2 shifted for structures and 4×3 shifted for energies, which are extrapolated from a Gaussian smearing of 0.2 eV, and have a dipole correction. The slab's runs have no spin, and each state was tested for a magnet from one start in rev-vdW-DF2. As the clean slab relaxed, an atom moved by 0.39 Å from the ideal cut. Against rev-vdW-DF2's, lengths are +0.5% in RPBE, +0.0% in BEEF-vdW, -0.4% in r²SCAN+rVV10. The guest is counted from solid Ag, and the atom that it replaces from solid Nb, which needn't be in equilibrium with this compound.", "search": "One Nb atom was replaced in each of 4 of its planes. At each site, PET-MAD relaxed 32 starts up to 1.5 Å off the site, and DFT the lowest one or two that stayed within 2.4 Å of it and left the other atoms on theirs. Any structure in which whole planes of the film had slid was set aside, even if lower, since these values are for the unfaulted film. The guest may be lower between the atoms, on top of the face, or where a neighbour has filled the site, none of which is sought here, and nor is any barrier.", "known_errors": ["Our check against measurements, mostly quoted ones, had only lone atoms in pure metals, with no halogen and only two on a lattice site. It added the interstitials' zero-point energies. For the deepest H's energy against the enthalpy of solution in the bulk, in 14 cases (H), rev-vdW-DF2 was off by a mean 0.11 eV (24% of their mean size), and by 21% in the changes between them, which met our mark. The first figure is 42% in RPBE, 52% in BEEF-vdW and 23% in r²SCAN+rVV10. For the face's state against the deepest, beside the enthalpy of segregation, in 15 cases (C, S, Si and H), rev-vdW-DF2 was off by a mean 0.29 eV (23% of their mean size), and by 56% in the changes between them, which missed our mark. The first figure is 25% in RPBE, 25% in BEEF-vdW and 30% in r²SCAN+rVV10. Those on a lattice site were off by 0.70 eV (50%) and 0.75 eV (79%), against measurements that we had marked beforehand as weak.", "In random samples, the differences between a case's states and tops moved by a mean 0.01 eV (1% of their mean size) and at most 0.10 eV, in 174 cases, with two more k-points each way in rev-vdW-DF2. Lone atoms' formation energies then moved by a mean 0.01 eV (1% of their mean size) and at most 0.14 eV, in 171 cases. The Bader charges' grid wasn't tested.", "Our DFT code, a second code with its own datasets, differed on the energies between states and tops by a mean 0.02 eV (1% of their mean size) and at most 0.14 eV, in 122 cases, and in r²SCAN+rVV10 by a mean 0.02 eV (1% of their mean size) and at most 0.15 eV, in 122 cases. It didn't repeat the formation energies.", "On lattice sites, a larger slab moved those differences in rev-vdW-DF2 by a mean 0.11 eV (13% of their mean size) and at most 0.53 eV, in 18 cases, and the formation energies by a mean 0.09 eV (5% of their mean size) and at most 0.59 eV, in 20 cases.", "Between the atoms, a larger slab moved those differences in rev-vdW-DF2 by a mean 0.08 eV (4% of their mean size) and at most 0.37 eV, in 9 cases, and the formation energies by a mean 0.05 eV (4% of their mean size) and at most 0.20 eV, in 9 cases.", "With three times the starts, on the same potential, 1 of 119 states and 1 of 15 tops were new or over 0.05 eV lower."], "sites": [{"site_under_the_outermost_atoms_Å": 0.7, "the_guest_lies": "in the site", "formation_energy_eV": {"rev-vdW-DF2": 1.83, "RPBE": 1.87, "BEEF-vdW": 1.94, "r²SCAN+rVV10": 2.08, "range": "0.25 eV, 13% of their mean size", "signs": "agree"}, "energy_over_that_at_4.1_Å_eV": {"rev-vdW-DF2": -1.68, "RPBE": -1.68, "BEEF-vdW": -1.8, "r²SCAN+rVV10": -1.8, "range": "0.12 eV, 7% of their mean size", "signs": "agree"}, "in_rev-vdW-DF2": {"move_off_the_site_Å": 0.09, "height_over_the_clean_face's_outermost_atoms_Å": -0.7, "nearest_neighbours_Å": {"Si": [2.59, 2.6, 2.6, 2.7, 2.88, 2.98, 2.99, 3.0]}, "bader_charge_e": -0.24, "largest_move_of_a_film_atom_Å": 1.41, "it_and_its_neighbours_Å": "Ag 0.00 0.00 -0.70; Si -1.15 -0.77 -2.89; Si 1.20 -1.93 -1.95; Si 2.38 -0.79 -0.01; Si -1.01 2.49 -0.40; Si -2.57 1.08 -1.42; Si 0.10 2.32 -2.57; Si 2.59 1.31 -1.41; Si -2.61 -1.23 0.10"}}, {"site_under_the_outermost_atoms_Å": 1.2, "the_guest_lies": "in the site", "formation_energy_eV": {"rev-vdW-DF2": 1.86, "RPBE": 1.96, "BEEF-vdW": 2.02, "r²SCAN+rVV10": 2.22, "range": "0.36 eV, 18% of their mean size", "signs": "agree"}, "energy_over_that_at_4.1_Å_eV": {"rev-vdW-DF2": -1.64, "RPBE": -1.6, "BEEF-vdW": -1.72, "r²SCAN+rVV10": -1.66, "range": "0.12 eV, 7% of their mean size", "signs": "agree"}, "in_rev-vdW-DF2": {"move_off_the_site_Å": 0.15, "height_over_the_clean_face's_outermost_atoms_Å": -1.04, "nearest_neighbours_Å": {"Si": [2.66, 2.7, 2.71, 2.73, 2.79, 2.79, 2.94, 3.16], "Nb": [3.18]}, "bader_charge_e": -0.23, "largest_move_of_a_film_atom_Å": 0.49, "it_and_its_neighbours_Å": "Ag 0.00 0.00 -1.04; Si 1.18 -0.92 -3.24; Si -1.23 -1.97 -2.42; Si -2.41 -1.06 -0.40; Si 2.41 0.98 -1.88; Si -1.22 2.22 0.12; Si -2.45 1.01 -1.94; Si -0.06 2.26 -2.93; Si 2.74 -1.37 -0.24; Nb 1.17 2.94 -0.74"}}, {"site_under_the_outermost_atoms_Å": 3.3, "the_guest_lies": "in the site", "formation_energy_eV": {"rev-vdW-DF2": 3.15, "RPBE": 3.23, "BEEF-vdW": 3.39, "r²SCAN+rVV10": 3.51, "range": "0.36 eV, 11% of their mean size", "signs": "agree"}, "energy_over_that_at_4.1_Å_eV": {"rev-vdW-DF2": -0.35, "RPBE": -0.33, "BEEF-vdW": -0.35, "r²SCAN+rVV10": -0.37, "range": "0.04 eV, 11% of their mean size", "signs": "agree"}, "in_rev-vdW-DF2": {"move_off_the_site_Å": 0.11, "height_over_the_clean_face's_outermost_atoms_Å": -3.39, "nearest_neighbours_Å": {"Si": [2.59, 2.63, 2.64, 2.72, 2.75, 2.78, 2.89, 2.92, 3.02, 3.04], "Nb": [3.15]}, "bader_charge_e": -0.31, "largest_move_of_a_film_atom_Å": 0.17, "it_and_its_neighbours_Å": "Ag 0.00 0.00 -3.39; Si -1.18 -0.83 -5.54; Si 1.19 -2.03 -4.57; Si 0.09 0.31 -0.77; Si -0.02 2.46 -2.23; Si 0.00 2.20 -5.05; Si -2.42 1.14 -4.13; Si 2.44 -1.13 -2.34; Si 2.57 1.15 -4.15; Si -2.57 -1.19 -2.35; Si -0.01 -2.19 -1.28; Nb 1.22 0.24 -6.29"}}, {"site_under_the_outermost_atoms_Å": 4.1, "the_guest_lies": "in the site", "formation_energy_eV": {"rev-vdW-DF2": 3.5, "RPBE": 3.56, "BEEF-vdW": 3.74, "r²SCAN+rVV10": 3.88, "range": "0.38 eV, 10% of their mean size", "signs": "agree"}, "in_rev-vdW-DF2": {"move_off_the_site_Å": 0.03, "height_over_the_clean_face's_outermost_atoms_Å": -4.15, "nearest_neighbours_Å": {"Si": [2.69, 2.7, 2.71, 2.74, 2.82, 2.83, 2.86, 2.91, 2.99, 3.05], "Nb": [3.2, 3.23, 3.27, 3.27]}, "bader_charge_e": -0.27, "largest_move_of_a_film_atom_Å": 0.22, "it_and_its_neighbours_Å": "Ag 0.00 0.00 -4.15; Si -0.05 -2.55 -5.00; Si 1.20 2.03 -2.84; Si 0.11 -0.31 -6.83; Si -1.16 0.80 -1.79; Si 2.44 1.10 -5.02; Si 0.05 2.22 -5.90; Si -2.46 -1.16 -3.25; Si -2.53 1.15 -5.03; Si 2.58 -1.17 -3.19; Si 0.06 -2.31 -2.16; Nb 1.21 -0.24 -1.19; Nb -2.38 -1.39 -5.83; Nb -1.17 3.02 -3.72; Nb 2.42 -1.40 -5.85"}}], "doubts": ["Some of these results are doubtful; see the notes after them."], "notes_on_the_results": {"doubts": ["The state at 0.7 Å has one of the film's atoms 1.4 Å off its site, so its energy includes that rearrangement."]}, "run_times": ["rev-vdW-DF2 single points on a crystal at several volumes in VASP, 3 runs (1 to 9 atoms): 347 to 774 s each on 16 vCPUs (AMD EPYC).", "RPBE single points on a crystal at several volumes in VASP, 3 runs (1 to 9 atoms): 25 to 153 s each on 16 vCPUs (AMD EPYC, Intel Xeon).", "BEEF-vdW single points on a crystal at several volumes in VASP, 3 runs (1 to 9 atoms): 380 to 795 s each on 16 vCPUs (AMD EPYC).", "r²SCAN+rVV10 single points on a crystal at several volumes in VASP, 3 runs (1 to 9 atoms): 96 to 637 s each on 16 vCPUs (AMD EPYC).", "a search with the learned potential PET-MAD, 5 runs (76 atoms): 44 to 113 s each on 16 vCPUs (AMD EPYC, Intel Xeon).", "rev-vdW-DF2 relaxation of a slab in VASP, with the learned potential PET-MAD choosing the steps, 9 runs (76 atoms): 458 to 1,419 s each on 16 vCPUs (AMD EPYC, Intel Xeon).", "rev-vdW-DF2 single point on a slab in VASP, with Bader's charges by critic2, 5 runs (76 atoms): 531 to 858 s each on 16 vCPUs (AMD EPYC, Intel Xeon).", "RPBE, BEEF-vdW and r²SCAN+rVV10 single points on a slab in VASP, 5 runs (76 atoms): 3,614 to 5,817 s each on 16 vCPUs (AMD EPYC, Intel Xeon).", "rev-vdW-DF2 test for spin in VASP, 5 runs (76 atoms): 903 to 1,109 s each on 16 vCPUs (AMD EPYC)."]}